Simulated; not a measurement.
{"formula": "Rb2Na2BaSb2", "space_group": "R-3m", "property": "Mössbauer parameters", "of": {"nucleus": "121Sb"}, "method": {"name": "r²SCAN+rVV10", "program": "dft", "known_error": "In our tests its isomer shifts missed 16 measured ones by 0.5 mm/s on average, and its quadrupole couplings missed 83 measured ones of various elements, three of them Sb's, by 10% in the median."}, "notes": ["The parameters are for atoms at rest. Velocities are for the γ ray of 37.13 keV. The coupling is eQVzz, for the ground level's tabulated quadrupole moment Q of −543 mb (Stone, IAEA, INDC(NDS)-0833, 2021).", "The isomer shift is against InSb, from the density at the nucleus by a straight line that is fitted to the measured shifts of 16 sites. In our tests that line put InSb itself at +0.47 mm/s, and not at zero. How well it ranks similar crystals hasn't been tested.", "Spin–orbit coupling is left out, which can move the gradients at and beside Sb. In our tests it moved some heavy elements' by next to nothing, and Bi's in Bi₂Se₃ by over half.", "The remaining notes are on the crystal's structure and ground state.", "Without spin–orbit coupling, a narrow gap in r²SCAN+rVV10 of a compound of Sb, Te, Hg or Tl can be too wide as well as too narrow.", "With spin–orbit coupling a gap in r²SCAN+rVV10 is usually too narrow, so it needn't be nearer the real one than the gap without."], "structure": {"cell": {"a": 5.499, "c": 29.662}, "sites": [["Rb", "6c", 0, 0, 0.1337], ["Na", "6c", 0, 0, 0.3885], ["Ba", "3a", 0, 0, 0], ["Sb", "6c", 0, 0, 0.2669]], "relaxed_in": "r²SCAN+rVV10", "starting_structure": "a calculated one from the Alexandria database"}, "values": {"sites": {"Sb": {"isomer_shift_mm_per_s": 1.22, "quadrupole_coupling_mm_per_s": -0.15, "Vzz_1e21_V_per_m2": 0.34, "asymmetry": 0, "Vzz_axis": "along c"}}}, "ground_state": {"method": "r²SCAN+rVV10", "program": "dft", "energy_above_hull_meV_per_atom": 24, "magnetic_order": "none"}, "notes_on_the_results": {"notes": ["By Löwdin's projections, Sb's valence shell holds 1.67 s and 4.52 p electrons, of which the p orbital along the axis of Vzz holds 1.53 electrons, and the two across it 1.49 each on average. These counts move charge from anions to cations, so they compare only between sites with like neighbours, and to about 0.03 electron. In our tests an imbalance of under 0.2 electron followed the gradient poorly. In a few test crystals an s electron was worth about −19 mm/s of shift, and a p electron +1."]}, "run_times": {"this_property": ["r²SCAN+rVV10 single point with electric field gradients (7 atoms, 196 k-points): 11 s on 4 vCPUs (AMD EPYC).", "r²SCAN+rVV10 single point (7 atoms, 196 k-points): 29 s on 4 vCPUs (Intel Xeon).", "Together these used 2.7 vCPU-minutes."]}}